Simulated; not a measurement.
{"formula": "SrPdAgSb2", "space_group": "P4/nmm", "property": "plasma frequency and Fermi velocity", "method": {"name": "r²SCAN", "program": "The DFT code and BoltzTraP2 26.3.1", "known_error": "In our tests on 28 metals, its plasma frequencies missed the measured ones by 13% in the median and were mostly too high, most of all in the magnets Fe and FeSn, at 1.7 and 2.6 times the measured."}, "notes": ["BoltzTraP2 interpolated the bands from 1350 irreducible k-points. The sums over the Fermi surface are at 300 K, without spin–orbit coupling. The plasma frequency is Drude's, unscreened. All electrons are taken to have one mean free path λ, which isn't calculated. Correlations that make electrons heavier are left out."], "values": {"plasma_frequency_eV": 3.6, "rms_fermi_velocity_1e5_m_per_s": 6.18, "resistivity_times_mean_free_path_1e-16_ohm_m2": 24.7, "lowest_plasma_frequency_eV": 2.59, "highest_plasma_frequency_eV": 4.01, "resistivity_times_mean_free_path_along_best_axis_1e-16_ohm_m2": 20.3, "resistivity_times_mean_free_path_along_worst_axis_1e-16_ohm_m2": 43.8}, "structure": {"origin_choice": 2, "cell": {"a": 4.687, "c": 11.224}, "sites": [["Sr", "2c", 0.25, 0.25, 0.2526], ["Pd", "2c", 0.25, 0.25, 0.6201], ["Ag", "2a", 0.75, 0.25, 0], ["Sb", "2b", 0.75, 0.25, 0.5], ["Sb", "2c", 0.25, 0.25, 0.8555]], "relaxed_in": "r²SCAN", "starting_structure": "a calculated one from the Open Quantum Materials Database"}, "ground_state": {"method": "r²SCAN", "program": "dft", "energy_above_hull_meV_per_atom": 6, "magnetic_order": "none"}, "notes_on_the_results": {"notes": ["The plasma frequency is 4.01 eV in the ab plane and 2.59 along c, with a root mean square of 3.60. On their own k-mesh, these sums have 0.32 states per eV and atom at the Fermi level.", "The resistivity times λ is 20.3 × 10⁻¹⁶ Ω m² in the ab plane and 43.8 along c, with a harmonic mean of 24.7."]}, "run_times": {"this_property": ["r²SCAN single point with band energies (10 atoms, 196 k-points, bands at 40 k-points): 21 s on 4 vCPUs (AMD EPYC).", "r²SCAN single point with band energies, 9 runs (10 atoms, 196 k-points): from 10 s (bands at 92 k-points) to 31 s (bands at 320 k-points) on 16 vCPUs (AMD EPYC), summing to 3.5 min.", "BoltzTraP2, band interpolation and Boltzmann transport, 5 runs (10 atoms): from 5 s (5 bands, 40 irreducible k-points) to 15 s (6 bands, 1,350 irreducible k-points) on 4 vCPUs (AMD EPYC), summing to 38 s.", "Together these used 60 vCPU-minutes."]}}